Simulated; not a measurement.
{"formula": "Sr3O(CO4)", "space_group": "I4/mcm", "property": "point defect", "of": {"defect": "S on O's site", "site": ["O", "16l", 0.1182, 0.6182, 0.3328]}, "method": {"name": "r²SCAN supercell at one k-point, searched from several starting structures in PBEsol, relaxed in VASP, given its energies by single points in our DFT code, corrected for its size, and set against HSE06's band edges", "program": "VASP 6.6.1 for the supercells' structures, with our DFT code for their energies, our DFT code for the band edges and the permittivity, our DFT code for the search for higher spins, and pydefect 0.10.1 for the correction", "known_error": "This sort of defect wasn't checked systematically, but donors' levels deeper than 0.1 eV were 0.4 eV from measured ones on average, and anion vacancies' 0.6 eV; formation energies were 0.5 eV off for Schottky and Frenkel pairs, nearly all in halides, and a like calculation of neutral oxygen vacancies was 0.8 eV off. All those tests but the oxygen vacancies' had VASP's energies for the supercells, and not our DFT code's. For those energies the cells weren't relaxed again in our DFT code, which would usually change the energies only slightly."}, "notes": ["The remaining notes are on the crystal's structure and ground state.", "The gap in r²SCAN is typically 20 to 30% too narrow, by our tests."], "caution": "Some of these results are doubtful; see the notes after them.", "values": {"host_band_gap_eV": 6.58, "stable_charges": null, "transition_levels": [{"charges": "+3/+2", "above_valence_band_eV": 0.62, "below_conduction_band_eV": 5.96}, {"charges": "+2/0", "above_valence_band_eV": 1.86, "below_conduction_band_eV": 4.72}, {"charges": "0/-2", "above_valence_band_eV": 5.36, "below_conduction_band_eV": 1.22}], "formation_energy_with_fermi_level_at_valence_band_top_eV": {"+3": -2.1, "+2": null, "+1": 0.84, "0": 2.24, "-1": 7.77, "-2": 12.96}, "formation_energy_with_fermi_level_in_mid_gap_eV": 2.24, "growth_for_these_energies": {"favours_the_defect": "most", "chemical_potentials_from_elements_at_0_K_eV": {"S": -1.38, "O": -2.4}, "in_equilibrium_with": ["the phases into which the crystal would decompose, in its place", "solid SrO from the Materials Project", "solid SrS from the Materials Project"]}, "unpaired_electrons": {"+3": 1, "+2": null, "0": 0, "-2": 0}}, "structure": {"cell": {"a": 6.816, "c": 10.023}, "sites": [["Sr", "4a", 0, 0, 0.25], ["Sr", "8h", 0.1814, 0.6814, 0], ["C", "4b", 0, 0.5, 0.25], ["O", "4c", 0, 0, 0], ["O", "16l", 0.1182, 0.6182, 0.3328]], "relaxed_in": "r²SCAN", "starting_structure": "a guess, made by putting other elements into a known structure and scaling its cell"}, "ground_state": {"method": "r²SCAN", "program": "our DFT code", "energy_above_hull_meV_per_atom": 71, "magnetic_order": "none"}, "notes_on_the_results": {"notes": ["Charges from +4 to −2 were calculated, in a supercell of 72 atoms whose images lie 9.6 Å apart. There, at one mean-value k-point, away from Γ, VASP relaxed 25 defect structures with PBEsol, and then, with r²SCAN, the best at each charge that the defect held. A relaxation stops, often at its first step in the second functional, once it is predicted to gain under 4 meV more in the first or 8 meV in the second, and that gain is counted. One that runs out of steps may have up to 50 meV left. The size correction (after Kumagai and Oba) uses a static permittivity of 13.6 to 17.1 by axis. Of two sites it is on the one that is lowest at a charge of 0, by 0.57 eV in PBEsol. Its other charges were started only there, and on another site its levels may differ.", "Aligned by the mean electrostatic potential, HSE06's valence-band top lies 0.80 eV below r²SCAN's, and its conduction-band bottom 0.37 eV above r²SCAN's, whose gap is 5.41 eV with the supercell's settings. Unless it is said below, a deep level stays put while those edges move, so its depth changes by that edge's shift.", "The formation energies and levels are from single points in our DFT code with r²SCAN, at the same k-point, on the structures that VASP relaxed: the perfect cell's and the defect's at charges of +4, +3, +2, +1, 0, −1 and −2. The elements' energies are our DFT code's too, as the chemical potentials are. The structures, the spins, the orbitals that decide which states count and the relaxation that follows a capture are VASP's. So are r²SCAN's own gap and band edges above, and the energy by which the perfect crystal traps a carrier, which therefore compares only roughly with the energies here.", "The level (+2/0) takes more than one electron at once (negative U), and there the charge +1 lies 0.46 eV higher. The level (0/−2) takes more than one electron at once (negative U), and there the charge −1 lies 0.17 eV higher.", "At a charge of 0, it has 1 C at 1.89 Å and 1 Sr at 2.74 Å, where O had 1 C at 1.41 Å and 1 Sr at 2.56 Å, and lies 0.4 Å off the site. At a charge of +2, it has 1 O at 1.67 Å, where O had 1 C at 1.41 Å (of which 1 C is now 2.81 Å away), and lies 1.4 Å off the site. At a charge of −2, it has 6 Sr at 2.59 to 2.96 Å, 4 O at 2.80 to 2.84 Å and 1 C at 2.88 Å, where O had 1 C at 1.41 Å, 3 O at 2.28 to 2.31 Å and 5 Sr at 2.56 to 2.85 Å, and lies 0.5 Å off the site, and one C atom has moved 1.1 Å away from the defect's site. At a charge of +3, with one unpaired electron and 69% of the atoms' spin on one S and one O, it has 1 O at 1.59 Å, where O had 1 C at 1.41 Å (of which 1 C is now 2.85 Å away), and lies 1.4 Å off the site.", "These energies put the crystal 71 meV per atom above its competing phases of other formulas, so it is taken as level with them, which narrows the chemical potentials' range or fixes them.", "Where a closed shell's last filled and first empty orbitals lay close in energy and were at least partly localised, our DFT code relaxed it in r²SCAN both without spin and as a triplet. For the charge of +4, where they lay 0.06 eV apart, the triplet was then relaxed in VASP too, and there it lies 0.63 eV higher than the closed shell once the spread carriers have moved with the band edges (0.17 eV lower before). So the spin at +4 is unsure in r²SCAN. No state with opposed spins and no net moment was sought.", "This method gives each carrier all of its band edge's move from r²SCAN to HSE06, or none of it, though a carrier may really take a part. Carriers that several atoms near the defect share are given none, which may leave the calculated state too low at a charge of +4, +3 and +1. So the energy at a charge of +4 turns on that, and isn't settled.", "Where this defect's charge is +4, +3 or +2, an atom has left its site, or a carrier lies some way off, so the defect has no clear centre. The size correction's point charge is then put at whichever of several places, among the defect's parts, makes the correction largest. One point charge describes so extended a defect only roughly, so those energies and their levels are less sure.", "O₂ is taken as no richer than at 1000 K and 1 bar, and all else is at 0 K. With the Fermi level near enough to the valence-band top, or less than 0.10 eV below the conduction-band bottom, its energy is below zero, so it would form until it had pushed the Fermi level back. No growth is in equilibrium with so unstable a crystal. Its own atoms' chemical potentials are on average 0.07 eV higher than those that are used, and one element's may be many times that, which would shift the formation energies, but not the levels. The supercell's shape and volume were held, and the strain around this S reaches its images, so the formation energies may be too high or too low.", "The level (+3/+2) lies inside r²SCAN's own valence band, and would leave the gap if it moved with that edge to HSE06's. By this method, the last hole at a charge of +3 is bound hardly more deeply, if at all, than one that traps itself in the perfect crystal, which gains 0.57 eV with its self-interaction avoided. So it may belong or pass to the host, and that charge may not be stable. An electron that might trap itself beside it wasn't sought. Only the nearest neighbours are listed, so longer bonds may be left out. HSE06 often makes so wide a gap too narrow, by a few tenths of an eV or, in the widest, by over 2 eV, so levels may lie further from one edge or both than is given, and one just inside the true gap may be missed. The edges' error also passes into the formation energies of charged states, and of those with a shallow or localised carrier.", "With two or more holes, this defect may have a lower structure than the search found, since the atoms around it can then bond or move in more ways than were tried. So the values that this is likeliest to change aren't given, and the others are for the structures that were found."]}, "run_times": {"this_property": ["Our DFT code, r²SCAN single point (18 atoms, 75 k-points): 6 s on 4 vCPUs (Intel Xeon).", "Our DFT code, HSE06 single point with band energies (18 atoms, 3×3×3 k-mesh, bands at 2 k-points): 27 s on 16 vCPUs (AMD EPYC).", "Our DFT code, r²SCAN single point with band energies (18 atoms, 75 k-points, bands at 4 k-points): 13 s on 4 vCPUs (Intel Xeon).", "Our DFT code, r²SCAN DFPT Γ-point phonons, permittivity and Born charges with their ground state (18 atoms, 75 k-points, further k-points of its own for the field's response): 41 s on 16 vCPUs (Intel Xeon).", "pydefect, finite-size charge corrections, 34 runs: 2 to 4 s each on 4 vCPUs, summing to 86 s.", "Our DFT code, r²SCAN relaxation of a supercell's atoms, to compare its spins, 2 runs (72 atoms, 1 k-point): 92 s (2 steps) and 11 min (spin-polarised, 5 steps) on 4 vCPUs (Intel Xeon).", "Our DFT code, r²SCAN single point, 8 runs (72 atoms, 1 k-point): from 34 s (charged cell) to 2.1 min (spin-polarised, charged cell) on 4 vCPUs (Intel Xeon), summing to 9.2 min.", "Its runs, timed or not, include those on the perfect crystal, and any on an element, but not those behind its hull of competing phases."]}}